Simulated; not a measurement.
{"molecule": "CrO2Br2", "what": "The cross section and rate for the ionisation of dibromodioxochromium by electrons, with its polarisability, in the gas", "formula": "Br2CrO2", "about": "Each species is calculated as one molecule in vacuum, in its lowest form found. Molecules are chosen to fill series, and some have never been made.", "series": ["The ions of MO2Br2, in the gas", "The ions of CrO2X2, in the gas", "The ions of CrOₙBr2, in the gas", "The ions of CrO2Brₙ, in the gas"], "method": {"structure": "The lowest form found of the neutral, a singlet, from starts that the learned potential OrbMol-v2 proposed. It was relaxed in ωB97X-D3(BJ), in PySCF.", "cross_section": "The binary-encounter-Bethe (BEB) model of Kim and Rudd (Phys. Rev. A 50, 3954), a formula with no fitted constant, on the binding and kinetic energies of Hartree–Fock orbitals from PySCF 2.15.1. Those are in def2-TZVP. The level with the largest share (94%) of the orbital that ωB97X-D3(BJ)'s ion lacks is moved to ωB97M-V's vertical ionisation energy, as is any that lies above that, and the others keep Hartree–Fock's energies, which are often too deep. The rates depend strongly on those levels, so they're rougher than the peak. It's the total over all the ions that a collision gives, but leaves out excitation followed by autoionisation. Orbitals of like energies are listed together. Atoms beyond Ne have that basis uncontracted, and SBKJC core potentials, after Huo and Kim (Chem. Phys. Lett. 319, 576). Ionisation from those cores is left out.", "on_G₀W₀'s_levels": "The same sum, on ωB97X-D3(BJ)'s orbitals in that basis, with their binding energies from PySCF's G₀W₀ (density-fitted, by analytic continuation), and with no level moved. Each estimates a band of the photoelectron spectrum, without spin–orbit coupling, though beyond about 20 eV a real band often breaks up into satellites. Levels that DFT puts deeper than 40 eV only keep DFT's energies, and are marked so. A level's make-up is Löwdin's, in the free atoms' orbitals.", "dipole_and_polarisability": "ωB97M-V without its VV10 term, in PySCF, with all electrons in x2c-TZVPPall and diffuse functions. The polarisability is the electronic part alone, from the dipole in small static fields."}, "checks_against_measurements": ["On 1 measured peak cross section of a transition metal's compound, BEB on Hartree–Fock's levels is off by 0.30 Å² (2.0%), but that is too few to judge. BEB on G₀W₀'s levels is off by 9.7%.", "The rates, and the cross sections away from the peak, aren't checked.", "On 23 measured first photoelectron bands of transition metals' compounds (mostly closed shells), G₀W₀ is off by a mean of 0.25 eV (2.6%) and at most 0.7 eV, which passes the limit of 5% that was set beforehand. Their deeper levels aren't checked.", "On 16 measured polarisabilities (of hydrides, halides, three metallocenes and OsO4), ωB97M-V is off by a mean of 0.31 Å³ (3.6%), which passes the limit of 6% that was set beforehand, as do its trends. It had no case like this one, so this counts as unchecked."], "doubts": ["Some of these results are doubtful; see the notes after them."], "vertical_ionisation_energy_eV": {"ωB97M-V": 10.93, "PBE0-D3(BJ)": 10.82, "r²SCAN-D4": 10.79, "B2GP-PLYP-D3(BJ)": 11.65, "CCSD(T)": 11.27}, "Hartree–Fock_orbitals_[binding_eV,kinetic_eV,electrons]": [[11.8, 21.6, 2, "moved to the ionisation energy"], [12.0, 23.2, 2], [12.5, 23.0, 2], [13.1, 22.2, 2], [14.0, 34.9, 2], [14.5, 26.0, 2], [15.1, 63.0, 2], [16.6, 77.0, 4], [16.9, 71.8, 2], [18.6, 93.9, 2], [18.7, 75.3, 2], [28.8, 15.2, 4], [36.2, 87.4, 4], [69.3, 84.9, 6], [104.7, 46.7, 2], [562.7, 794.7, 4]], "BEB_cross_section_Å²": {"12 eV": 0.141, "15 eV": 1.31, "20 eV": 4.01, "30 eV": 7.86, "50 eV": 11.1, "70 eV": 11.9, "100 eV": 11.8, "200 eV": 9.66, "500 eV": 5.85, "1000 eV": 3.6}, "its_peak": {"eV": 79, "Å²": 12.0}, "BEB_rate_coefficient_for_Maxwellian_electrons_m³_per_s": {"kT = 2 eV": {"value": 1.8e-16, "with_the_methods'_highest_and_lowest_ionisation_energies": [1.5e-16, 1.9e-16]}, "kT = 3 eV": {"value": 1.8e-15, "with_the_methods'_highest_and_lowest_ionisation_energies": [1.6e-15, 1.9e-15]}, "kT = 5 eV": {"value": 1.4e-14, "with_the_methods'_highest_and_lowest_ionisation_energies": [1.3e-14, 1.4e-14]}, "kT = 10 eV": {"value": 7.8e-14, "with_the_methods'_highest_and_lowest_ionisation_energies": [7.5e-14, 7.8e-14]}}, "on_G₀W₀'s_levels": {"G₀W₀_levels_[binding_eV,kinetic_eV,electrons,make-up]": [[11.0, 22.2, 2, "95% Br 4p"], [11.2, 24.0, 2, "91% Br 4p"], [11.5, 29.3, 2, "80% Br 4p"], [12.1, 26.5, 2, "78% Br 4p"], [12.8, 59.8, 2, "83% O 2p"], [12.9, 35.9, 2, "70% Br 4p, 21% O 2p"], [13.4, 26.9, 2, "78% Br 4p"], [14.4, 81.8, 4, "55% O 2p, 34% Cr 3d"], [15.0, 78.9, 2, "52% O 2p, 43% Cr 3d"], [15.6, 95.8, 2, "55% O 2p, 33% Cr 3d"], [15.8, 81.7, 2, "58% O 2p, 38% Cr 3d"], [24.7, 15.4, 4, "92% Br 4s"], [29.7, 89.0, 4, "84% O 2s"], [58.5, 83.5, 6, "97% Cr 3p", "DFT's"], [88.6, 45.9, 2, "96% Cr 3s", "DFT's"], [525.6, 793.9, 4, "100% O 1s", "DFT's"]], "BEB_cross_section_Å²": {"12 eV": 0.264, "15 eV": 1.97, "20 eV": 5.27, "30 eV": 9.56, "50 eV": 13.1, "70 eV": 13.9, "100 eV": 13.7, "200 eV": 11.1, "500 eV": 6.69, "1000 eV": 4.1}, "its_peak": {"eV": 76, "Å²": 14.0}, "BEB_rate_coefficient_for_Maxwellian_electrons_m³_per_s": {"kT = 2 eV": 2.7e-16, "kT = 3 eV": 2.5e-15, "kT = 5 eV": 1.8e-14, "kT = 10 eV": 9.6e-14}, "agreement": "Its first level, at 11.02 eV, is within 1% of ωB97M-V's vertical ionisation energy without its spin–orbit shift. Its peak is 16% above that on Hartree–Fock's levels, and its rate at kT = 3 eV is 39% above theirs."}, "in_ωB97M-V": {"dipole_moment_D": 0.78, "mean_polarisability_Å³": 12.6}, "atoms_in_ωB97X-D3(BJ)_Å": "Cr 0.000 0.000 0.000; O 1.117 -0.831 -0.635; O 0.459 1.454 0.128; Br -0.444 -0.812 2.051; Br -1.819 -0.081 -1.322", "notes_on_the_results": {"doubts": ["The double hybrid lies 0.72 eV outside the other functionals' range for the vertical ionisation energy. Either side may be wrong, as where one determinant describes a species badly.", "In the reference determinant of CCSD(T), CrO2Br2⁺ at the neutral's structure is a mixture of spins (⟨S²⟩ is 1.45, against 0.75 for a pure doublet), which makes CCSD(T) and B2GP-PLYP-D3(BJ) less sure."]}, "run_times": ["ωB97X-D3(BJ) relaxations of a neutral species, with its vibrations, and its single points in four functionals and with spin–orbit coupling, and its ions at that structure, its Hartree–Fock orbitals and its dipole in small fields, in PySCF (5 atoms): 1,352 s on 4 vCPUs (AMD EPYC).", "ωB97X-D3(BJ) single points of a neutral and its cation, with the neutral's Hartree–Fock orbitals and G0W0 levels, in PySCF (5 atoms): 150 s on 4 vCPUs (AMD EPYC)."]}